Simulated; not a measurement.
{"formula": "TaNi2Te2", "space_group": "Pnma", "property": "Bader charges", "method": {"name": "r²SCAN+rVV10, with Bader's analysis of the density", "program": "our DFT code", "known_error": "In our tests on over 100 crystals, our DFT code's and VASP's mean charges of an element differed by 0.01 e in the median, and by about 0.3 e at most, in perchlorates, where our DFT code's match a calculation with all the electrons."}, "notes": ["Sites are numbered by element in the order of the structure's list, and are given only where an element's atoms differ by 0.05 e or more.", "A Bader charge is not an oxidation state: in a salt it's usually smaller, and in an alloy it also counts how the atoms share the space.", "Our own script averages the atoms' charges, and gives any maximum of the density on a bond between two like atoms of a non-metal or metalloid to those atoms.", "Electrons between the atoms, as in an electride, count as an atom's unless the density has a maximum there.", "The values leave out spin–orbit coupling."], "values": {"mean_charges_e": {"Ni": -0.46, "Ta": 1.42, "Te": -0.25}, "charges_of_unlike_sites_e": {"Te1": -0.13, "Te2": -0.37}, "mean_basin_volumes_Å3": {"Ni": 12.5, "Ta": 13.9, "Te": 30.0}}, "structure": {"cell": {"a": 6.403, "b": 3.565, "c": 17.32}, "sites": [["Ni", "4c", 0.0997, 0.25, 0.1851], ["Ni", "4c", 0.2098, 0.25, 0.3166], ["Ta", "4c", 0.0963, 0.25, 0.7239], ["Te", "4c", 0.0928, 0.25, 0.8917], ["Te", "4c", 0.4034, 0.25, 0.0938]], "relaxed_in": "r²SCAN+rVV10", "starting_structure": "a measured one from the Crystallography Open Database"}, "ground_state": {"method": "r²SCAN+rVV10", "program": "our DFT code", "energy_above_hull_meV_per_atom": 3, "magnetic_order": "none"}, "run_times": {"this_property": ["Our DFT code, r²SCAN+rVV10 single point with Bader charges (20 atoms, 224 k-points): 37 s on 16 vCPUs (AMD EPYC)."]}}